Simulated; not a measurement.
{"subject": "A step of wet etching: the Mo–O bond of MoO₂(OH)–OMoO₂OH, attacked in water by water, with 2 further water molecules", "context": "The cluster is a free molecule that stands for one site of MoO₃, as on the metal in an oxidising bath, with no lattice to hold it. A metal starts with at most four neighbours here, fewer than it has in many solids, and so may react far more easily than its film. Its levels include its uptake of water, which is taken to be fast, so they aren't like for like with a nonmetal's. It can take up only the case's own few waters, which it shares with any second metal, so it may still have too few. The etchant is met in rinses and every aqueous bath. Clusters and etchants are crossed systematically, so this needn't be a workable etch, and one step's rate isn't a film's etch rate.", "cluster_smiles": "[O]=[Mo](=[O])([OH])[O:2][Mo:1](=[O])(=[O])[OH]", "etchant_smiles": "[OH2:3]", "numbered_atoms": "1 is the centre, 2 leaves it, and 3 or an atom like it attacks. Protons on N, O, S and halogens are free to move, so the names are of the starting forms.", "total_charge": 0, "method": {"search": "A learned potential (OrbMol-v2), with a correction for the solvent that we fitted to DFT, searched at random for the complexes, intermediates and saddles, with protons passing directly or by way of the other molecules. It kept only paths on which the named etchant breaks the named bond, though a water may bind the centre too, and which leave the cluster's other bonds whole. So an attack by another of the molecules, on another bond or on a capping group may be faster. It also left out structures with a further bridge to a metal, which can be much lower. Most of that search ran on a quicker network that we taught to copy the potential, which then refined the lowest. A second search tried more of the waters on each metal, and other ways of sharing them and their protons, at the minima and saddles of the likelier paths, and a third did so again at those that then seemed to decide the barrier. DFT converged those that seemed clearly lower, and ωB97M-V chose among them. B3LYP-D4 binds each of a metal's ligands about 10 kJ/mol more weakly than ωB97M-V. That, and its liking for H₃O⁺, were then allowed for in choosing those forms, the paths and the side wells. All structures are closed shells, so no path by way of radicals, or of the solid's own electrons and holes, was searched.", "structures_and_vibrations": "B3LYP-D4 in PySCF, in a C-PCM continuum of water with SMD's radii (but at least 2 Å for metals), then converged the lowest candidates, followed each saddle downhill to both its ends by relaxations in short steps, and gave the vibrations, by differences of its forces. Its basis is def2-SVP on H to F, and def2-TZVP on heavier atoms without the main groups' f functions, with diffuse functions on N, chalcogens and halogens. Every structure, vibration and energy here is from DFT or beyond. ", "energies": "Final energies are single points by PySCF, in the def2-TZVPD basis with density fitting, in SMD's continuum of water at 25 °C, with SMD18's radii for Br and I and at least 2 Å for each metal. Elements past Kr have def2's scalar-relativistic core potentials, and there is no other relativity, no spin–orbit coupling and no counterpoise correction. The second continuum is C-PCM, with 1.2 times the van der Waals radii (1.32 Å for H, and at least 2.4 Å for metals) and no surface tensions. The values in a vacuum are on the same structures. There most ions with two or more negative charges don't bind their last electrons, which only the basis holds in. CCSD(T) is a composite estimate of its basis limit in a vacuum, with ωB97M-V's solvation energy added: Hartree–Fock in quadruple zeta, MP2's correlation extrapolated from triple and quadruple zeta (both by PySCF), and Psi4's DLPNO-CCSD(T) less its local MP2 in triple zeta, with its normal cut-offs, but for a tight one on pairs and looser ones on triples. The bases are jun-cc-pV(n+d)Z for H, B to F and Al to Cl, cc-pwCVnZ for the d block, and aug-cc-pwCVnZ less its highest diffuse shell for the heavier p block, with core potentials from Cu on. The d block's outer cores and the heavier p block's d shells are correlated, and other cores are frozen. On 14 small reactions of ours, the local approximation was 0.014 eV (0.6% of their mean size) from canonical CCSD(T) on average, and at most 0.04 eV (3%), and bound every complex a little too weakly.", "charges_and_bond_orders": "Charges, Wiberg's bond orders (both in intrinsic atomic orbitals) and frontier levels are ωB97M-V's in SMD. Atoms are numbered by their lines in that point's own structure, and angles are in degrees.", "free_energies": "A free energy adds to each method's energy the zero-point and thermal terms of a rigid rotor and harmonic oscillator, with Grimme's free-rotor entropy for soft modes, at 1 mol/L. Each state is the lowest arrangement that was found for it, with no symmetry number or entropy of conformers, so values are for one bond. Changes of conformer and of hydrogen bonds, the moves of protons away from an intermediate's centre or within the reactants' and products' complexes, and a metal's uptake of water are all taken to be fast.", "barriers_and_rates": "The barrier is the largest rise in free energy along the path, from the separate reactants, their complex, or any intermediate that is reached before that rise's top. B3LYP-D4, with estimated thermal terms, judges which minima off the path are so reached. But where such a minimum seemed deep enough to raise the barrier, and its way in lay within about 30 kJ/mol of that top, ωB97M-V at 25 °C settles it for all methods. Every method's barrier is along the path that is lowest by ωB97M-V, which needn't be its own lowest. Rates are Eyring's, with no tunnelling or recrossing. The continuum is that of pure water at 25 °C at every temperature, which is a rough stand-in for a hot or concentrated bath, and its own entropy is counted in the energy. Bringing molecules together costs a gas's entropy here, so a barrier from the separate reactants probably grows too fast with temperature, by roughly 15 kJ/mol in 100 K, and these rates give no reliable activation energy."}, "known_errors": "These calculations missed their check against measurements, in every method. On 31 measured rates of molecules in water, ωB97M-V's barriers are 13 kJ/mol (17%) off on average, which is over a hundredfold in rate. It orders 49 of 53 clearly different pairs of molecules' rates rightly, but its differences are about as far off as the measured ones are large. Against 19 etch rates of Si, Ge and their compounds, each taken as one site's barrier, it's 27 kJ/mol (30%) off, and orders only 16 of 21 clear pairs rightly, so it doesn't predict selectivities. Its 22 activation energies are 30 kJ/mol (51%) too low on average. No molecule tested an oxidation, fluoride's attack on Si, or any bond of Si or Ge but Si–O, and nothing tested HfO₂, ZrO₂, a low-k film or any III–V compound but AlN. For metals, ωB97M-V's barriers are 15 kJ/mol (29%) too low on average for eight exchanges on dissolved Al and Ga. Against nine etch rates of metals' oxides they are 44 (54%) too low, and order only 8 of 14 clear pairs rightly. In our own tests, three new searches in place of the one, with an earlier and less thorough way of following them up, moved 102 barriers by 4 kJ/mol (6%) on average, 13 of them by over 10, and by at most 26. Converging and vibrating the structures again in a triple-zeta basis on every atom moved 21 smaller cases' barriers by 1.2 kJ/mol (1.4%) on average, and by at most 4. The forces leave out the grid's response. Adding it, on a finer grid, moved 34 structures' free energies by 0.3 kJ/mol on average (0.4% of a typical barrier), and by at most 3.", "separate_reactants": {"about": "The zero of every level is the cluster alone at 1 mol/L, and the etchant together with its waters at 18.4 mol/L, which is pure water's 55.3 shared among such clusters, each in the continuum. Its metal has taken up no more water there, so the other levels include any that it then binds.", "cluster": {"centre": "Mo6", "centre's_charge": 1.97, "centre's_neighbours": [{"atoms": "Mo6–O5", "group": "O(Mo), which leaves", "length_ang": 1.88, "bond_order": 0.76, "charge": -0.8, "hydrogen_bonds_accepted": 0}, {"atoms": "Mo6–O7", "group": "O", "length_ang": 1.697, "bond_order": 1.72, "charge": -0.62, "hydrogen_bonds_accepted": 0, "angle_from_the_leaving_atom": 110}, {"atoms": "Mo6–O8", "group": "O", "length_ang": 1.695, "bond_order": 1.73, "charge": -0.61, "hydrogen_bonds_accepted": 0, "angle_from_the_leaving_atom": 108}, {"atoms": "Mo6–O9", "group": "OH", "length_ang": 1.867, "bond_order": 0.87, "charge": -0.77, "hydrogen_bonds_accepted": 0, "angle_from_the_leaving_atom": 111}], "highest_filled_eV": -11.493, "lowest_empty_eV": -0.696, "imaginary_modes_counted_as_real_per_cm": ["28i"]}, "etchant_with_its_waters": {"molecules": "3 H₂O", "highest_filled_eV": -11.383}}, "mechanism": "hydrolysis, in which the metal's uptake of water isn't counted as a step of its own", "lowest_path_found": [{"point": "the reactants' complex", "molecules": "Mo₂H₆O₉ + H₂O", "free_energy_at_25_C_kJ_per_mol": {"ωB97M-V": -6.9, "PBE0-D3(BJ)": 2.8, "r²SCAN-D4": -14.7, "LC-ωPBE-D3(BJ)": -3.4, "ωB97M-V in C-PCM": -27.4}, "energy_without_thermal_terms_by_ωB97M-V_kJ_per_mol": -78.2, "centre": "Mo6", "centre's_charge": 1.92, "centre's_neighbours": [{"atoms": "Mo6–O5", "group": "O(Mo), which leaves", "length_ang": 1.848, "bond_order": 0.9, "charge": -0.81, "hydrogen_bonds_accepted": 0}, {"atoms": "Mo6–O7", "group": "OH", "length_ang": 1.89, "bond_order": 0.81, "charge": -0.8, "hydrogen_bonds_accepted": 0, "angle_from_the_leaving_atom": 117}, {"atoms": "Mo6–O8", "group": "O", "length_ang": 1.707, "bond_order": 1.66, "charge": -0.67, "hydrogen_bonds_accepted": 0, "angle_from_the_leaving_atom": 111}, {"atoms": "Mo6–O9", "group": "O", "length_ang": 1.704, "bond_order": 1.7, "charge": -0.64, "hydrogen_bonds_accepted": 0, "angle_from_the_leaving_atom": 105}]}, {"point": "saddle 1", "what": "Between the two ends of its descents, Mo6–O5 breaks.", "unstable_mode_per_cm": "58i", "that_mode_mostly_changes": ["O5–Mo6"], "free_energy_at_25_C_kJ_per_mol": {"ωB97M-V": 31.1, "PBE0-D3(BJ)": 39.5, "r²SCAN-D4": 19.2, "LC-ωPBE-D3(BJ)": 38.1, "ωB97M-V in C-PCM": 9.0}, "energy_without_thermal_terms_by_ωB97M-V_kJ_per_mol": -40.2, "centre": "Mo6", "centre's_charge": 1.95, "centre's_neighbours": [{"atoms": "Mo6–O5", "group": "O(Mo), which leaves", "length_ang": 2.876, "bond_order": 0.06, "charge": -0.71, "hydrogen_bonds_accepted": 0}, {"atoms": "Mo6–O7", "group": "OH", "length_ang": 1.883, "bond_order": 0.83, "charge": -0.79, "hydrogen_bonds_accepted": 0, "angle_from_the_leaving_atom": 66}, {"atoms": "Mo6–O8", "group": "O", "length_ang": 1.698, "bond_order": 1.74, "charge": -0.61, "hydrogen_bonds_accepted": 0, "angle_from_the_leaving_atom": 170}, {"atoms": "Mo6–O9", "group": "OH", "length_ang": 1.85, "bond_order": 0.92, "charge": -0.77, "hydrogen_bonds_accepted": 0, "angle_from_the_leaving_atom": 79}, {"atoms": "Mo6–O11", "group": "O", "length_ang": 1.718, "bond_order": 1.57, "charge": -0.68, "hydrogen_bonds_accepted": 1, "angle_from_the_leaving_atom": 78}]}, {"point": "the products' complex", "molecules": "2 MoH₂O₄ + 2 H₂O", "free_energy_at_25_C_kJ_per_mol": {"ωB97M-V": 18.4, "PBE0-D3(BJ)": 3.5, "r²SCAN-D4": 0.5, "LC-ωPBE-D3(BJ)": 17.3, "ωB97M-V in C-PCM": 12.1}, "energy_without_thermal_terms_by_ωB97M-V_kJ_per_mol": -42.1, "centre": "Mo6", "centre's_charge": 1.97, "centre's_neighbours": [{"atoms": "Mo6–O5", "group": "O(Mo), which leaves", "length_ang": 4.481, "bond_order": 0, "charge": -0.67, "hydrogen_bonds_accepted": 1}, {"atoms": "Mo6–O7", "group": "O", "length_ang": 1.7, "bond_order": 1.72, "charge": -0.63, "hydrogen_bonds_accepted": 0}, {"atoms": "Mo6–O8", "group": "OH", "length_ang": 1.828, "bond_order": 1.0, "charge": -0.76, "hydrogen_bonds_accepted": 0}, {"atoms": "Mo6–O9", "group": "O", "length_ang": 1.711, "bond_order": 1.61, "charge": -0.66, "hydrogen_bonds_accepted": 1}, {"atoms": "Mo6–O10", "group": "OH", "length_ang": 1.896, "bond_order": 0.76, "charge": -0.77, "hydrogen_bonds_accepted": 1}]}], "barrier": {"at_25_C_kJ_per_mol": {"ωB97M-V": 37.9, "PBE0-D3(BJ)": 39.5, "r²SCAN-D4": 33.9, "LC-ωPBE-D3(BJ)": 41.4, "ωB97M-V in C-PCM": 39.5}, "range_over_the_methods_kJ_per_mol": 7.5, "that_range_as_percent_of_ωB97M-V's_barrier": 20, "by_ωB97M-V_it_runs": "from the reactants' complex to saddle 1", "its_parts_by_ωB97M-V_kJ_per_mol": {"energy_in_a_vacuum": -11.8, "the_continuum": 49.8, "zero_point_energy": -1.7, "thermal_enthalpy": -2.5, "minus_T_times_entropy": 4.1}, "the_same_rise_by_the_structures'_B3LYP-D4_kJ_per_mol": 39.3}, "rates": [{"celsius": 25, "barrier_by_ωB97M-V_kJ_per_mol": 37.9, "log10_of_the_rate_per_second_in_pure_water": {"ωB97M-V": 6.1, "PBE0-D3(BJ)": 5.9, "r²SCAN-D4": 6.8, "LC-ωPBE-D3(BJ)": 5.5, "ωB97M-V in C-PCM": 5.9}}, {"celsius": 80, "barrier_by_ωB97M-V_kJ_per_mol": 41.9, "log10_of_the_rate_per_second_in_pure_water": {"ωB97M-V": 6.7, "PBE0-D3(BJ)": 5.4, "r²SCAN-D4": 7.7, "LC-ωPBE-D3(BJ)": 5.6, "ωB97M-V in C-PCM": 7.0}}, {"celsius": 160, "barrier_by_ωB97M-V_kJ_per_mol": 57.5, "log10_of_the_rate_per_second_in_pure_water": {"ωB97M-V": 6.0, "PBE0-D3(BJ)": 5.0, "r²SCAN-D4": 7.5, "LC-ωPBE-D3(BJ)": 5.2, "ωB97M-V in C-PCM": 8.0}}], "net_reaction": {"about": "That bond's reaction with the neutral reagent, between separate molecules in the continuum with no explicit water, each at 1 mol/L but for water, which is pure. Against eight measured equilibria, ωB97M-V's net reactions are 28 kJ/mol (109%) too favourable for the four in which HF replaces a borate's OH, and 6 (47%) off on average for the rest.", "smiles": "O + [O]=[Mo](=[O])([OH])[O][Mo](=[O])(=[O])[OH] >> [O]=[Mo](=[O])([OH])[OH] + [O]=[Mo](=[O])([OH])[OH]", "free_energy_at_25_C_kJ_per_mol": {"ωB97M-V": 1.7, "PBE0-D3(BJ)": 5.8, "r²SCAN-D4": 2.4, "LC-ωPBE-D3(BJ)": 6.6, "CCSD(T)": 15.6, "ωB97M-V in C-PCM": -2.0}, "energy_without_thermal_terms_by_ωB97M-V_kJ_per_mol": 19.5}, "starts_in_the_search": 11141, "series": ["MO₂(OH)–OMO₂OH, in which what changes is the element M", "MoO₂(OH)–OMoO₂OH with each etchant"], "structures_ang": {"the separate cluster": ["O 0.013 0.832 -2.370", "Mo 0.244 -0.690 -1.662", "O 1.974 -1.318 -1.981", "O -0.847 -1.778 -2.377", "O -0.124 -0.597 0.179", "Mo -0.273 0.577 1.640", "O 0.750 1.913 1.423", "O 0.221 -0.248 3.037", "O -2.016 1.222 1.820", "H 2.702 -0.685 -2.125", "H -2.645 0.774 2.417"], "the reactants' complex": ["O 1.262 -2.213 -0.913", "Mo 0.786 -0.556 -1.742", "O -0.400 -1.066 -2.853", "O 2.186 -0.264 -2.661", "O 0.132 1.293 -1.513", "Mo -1.314 1.986 -0.595", "O -1.205 1.972 1.291", "O -2.780 1.343 -1.189", "O -1.316 3.649 -0.968", "O 1.928 0.178 0.183", "O -0.927 -0.630 -0.052", "O 0.456 -0.898 2.237", "H -0.572 -0.829 0.851", "H -1.480 1.172 1.773", "H 1.906 1.144 0.277", "H 1.528 -0.175 1.014", "H 0.213 -0.357 3.005", "H -1.660 -1.244 -0.221", "H 0.709 -1.764 2.595", "H 0.547 -2.739 -0.518"], "saddle 1": ["O 2.024 0.475 1.946", "Mo 0.872 -0.090 0.798", "O -0.390 -0.870 1.721", "O 0.174 -1.114 -1.131", "O 0.098 1.325 0.161", "Mo -2.723 1.256 -0.396", "O -1.980 2.986 -0.362", "O -4.371 1.523 -0.705", "O -2.653 0.335 1.207", "O 1.881 -2.168 0.735", "O -2.097 0.298 -1.677", "O 2.574 0.034 -0.741", "H -0.671 -0.698 -1.429", "H -1.825 -0.194 1.451", "H 1.847 -2.637 1.585", "H 2.817 -2.158 0.472", "H -1.007 2.935 -0.252", "H 3.143 0.817 -0.652", "H 2.277 0.013 -1.666", "H 0.011 -2.068 -1.064"], "the products' complex": ["O 1.107 0.682 4.025", "Mo 0.679 0.351 2.409", "O 2.088 -0.568 1.622", "O -0.863 -0.672 2.422", "O 0.390 1.819 1.576", "Mo 0.878 -0.597 -2.166", "O 1.305 -1.132 -3.722", "O 0.116 1.057 -2.316", "O -0.250 -1.684 -1.477", "O 2.393 -0.543 -1.027", "O -1.485 1.817 -0.523", "O -2.258 -0.742 0.212", "H -1.450 -0.720 1.596", "H -1.675 -1.213 -0.424", "H 3.291 -0.453 -1.395", "H 2.226 -0.549 0.632", "H -0.567 1.395 -1.592", "H -0.872 1.973 0.227", "H -1.943 0.980 -0.276", "H -3.112 -1.201 0.198"]}, "run_times": ["search by a learned potential (OrbMol-v2) plus a model of solvation, 6 runs (9 to 20 atoms): 87 to 812 s each on 16 vCPUs (AMD EPYC, Intel Xeon).", "convergence of saddles, with the descents to their ends, by B3LYP-D4 in C-PCM water, in PySCF, 3 runs (20 atoms): 450 to 712 s each on 8 vCPUs (AMD EPYC).", "relaxation of the lowest candidates by B3LYP-D4 in C-PCM water, in PySCF, 7 runs (11 to 20 atoms): 60 to 548 s each on 8 vCPUs (AMD EPYC, Intel Xeon).", "vibrations by B3LYP-D4 in C-PCM water, in PySCF, 8 runs (11 to 20 atoms): 165 to 938 s each on 16 vCPUs (AMD EPYC, Intel Xeon).", "def2-TZVPD single points in PySCF, in four functionals in SMD water, and in ωB97M-V also in C-PCM and a vacuum, 12 runs (3 to 20 atoms): 18 to 1,571 s each on 4 vCPUs (AMD EPYC, Intel Xeon).", "relaxation of the lowest candidates by B3LYP-D4 in C-PCM water, in PySCF, 3 runs (3 to 9 atoms): 17 to 100 s each on 4 vCPUs (AMD EPYC).", "vibrations by B3LYP-D4 in C-PCM water, in PySCF, 3 runs (3 to 9 atoms): 7 to 68 s each on 4 vCPUs (AMD EPYC, Intel Xeon).", "search by a learned potential (OrbMol-v2) plus a model of solvation, 2 runs (3 to 7 atoms): 10 to 157 s each on 4 vCPUs (AMD EPYC)."]}